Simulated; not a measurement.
{"formula": "CaAg6Ga6", "space_group": "Immm", "property": "plasma frequency and Fermi velocity", "method": {"name": "r²SCAN", "program": "The DFT code and BoltzTraP2 26.3.1", "known_error": "In our tests on 28 metals, its plasma frequencies missed the measured ones by 13% in the median and were mostly too high, most of all in the magnets Fe and FeSn, at 1.7 and 2.6 times the measured."}, "notes": ["BoltzTraP2 interpolated the bands from 7480 irreducible k-points. The sums over the Fermi surface are at 300 K, without spin–orbit coupling. The plasma frequency is Drude's, unscreened. All electrons are taken to have one mean free path λ, which isn't calculated. Correlations that make electrons heavier are left out."], "structure": {"cell": {"a": 5.262, "b": 9.284, "c": 9.482}, "sites": [["Ca", "2a", 0, 0, 0], ["Ag", "4g", 0, 0.3476, 0], ["Ag", "4i", 0, 0, 0.3506], ["Ag", "4j", 0.5, 0, 0.2155], ["Ga", "4h", 0, 0.2875, 0.5], ["Ga", "8k", 0.25, 0.25, 0.25]], "relaxed_in": "r²SCAN", "starting_structure": "a calculated one from the Alexandria database"}, "values": {"plasma_frequency_eV": 5.3, "rms_fermi_velocity_1e5_m_per_s": 8.18, "resistivity_times_mean_free_path_1e-16_ohm_m2": 15.4, "lowest_plasma_frequency_eV": 5.02, "highest_plasma_frequency_eV": 5.71, "resistivity_times_mean_free_path_along_best_axis_1e-16_ohm_m2": 13.5, "resistivity_times_mean_free_path_along_worst_axis_1e-16_ohm_m2": 16.7}, "ground_state": {"method": "r²SCAN", "program": "dft", "energy_above_hull_meV_per_atom": 80, "magnetic_order": "none"}, "notes_on_the_results": {"notes": ["The plasma frequency is 5.71 eV along c, 5.15 along a and 5.02 along b, with a root mean square of 5.30. On their own k-mesh, these sums have 0.29 states per eV and atom at the Fermi level.", "The resistivity times λ is 13.5 × 10⁻¹⁶ Ω m² along c, 16.4 along a and 16.7 along b, with a harmonic mean of 15.4."]}, "run_times": {"this_property": ["r²SCAN single point with band energies, 20 runs (13 atoms, 180 k-points): from 11 s (bands at 176 k-points) to 66 s (bands at 320 k-points) on 16 vCPUs, summing to 15 min.", "BoltzTraP2, band interpolation and Boltzmann transport, 5 runs (13 atoms): from 7 s (5 bands, 176 irreducible k-points) to 45 s (5 bands, 2,702 irreducible k-points) on 4 vCPUs (AMD EPYC), summing to 85 s.", "BoltzTraP2, band interpolation and Boltzmann transport (13 atoms, 5 bands, 7,480 irreducible k-points): 3.2 min on 32 vCPUs (AMD EPYC).", "Together these used 5.7 vCPU-hours."]}}